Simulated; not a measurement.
{"formula": "CoTiRuO6", "space_group": "P-31c", "property": "Bader charges", "method": {"name": "r²SCAN+U (U = 2.3 eV on Co and 1.4 eV on Ti), with Bader's analysis of the density", "program": "our DFT code", "known_error": "In our tests on over 100 crystals, our DFT code's and VASP's mean charges of an element differed by 0.01 e in the median, and by about 0.3 e at most, in perchlorates, where our DFT code's match a calculation with all the electrons."}, "notes": ["A Bader charge is not an oxidation state: in a salt it's usually smaller, and in an alloy it also counts how the atoms share the space.", "Our own script averages the atoms' charges, and gives any maximum of the density on a bond between two like atoms of a non-metal or metalloid to those atoms.", "Electrons between the atoms, as in an electride, count as an atom's unless the density has a maximum there.", "The remaining notes are on the crystal's structure and ground state.", "r²SCAN+U can choose the wrong magnetic order, or give one to a crystal that really has none."], "caution": "The crystal's structure or ground state is in some doubt; see the notes after the results.", "values": {"mean_charges_e": {"Co": 1.57, "Ti": 2.36, "Ru": 2.17, "O": -1.02}, "mean_basin_volumes_Å3": {"Co": 8.7, "Ti": 6.7, "Ru": 9.4, "O": 11.5}}, "structure": {"cell": {"a": 4.99, "c": 8.684}, "sites": [["Co", "2b", 0, 0, 0], ["Ti", "2c", "1/3", "2/3", 0.25], ["Ru", "2d", "2/3", "1/3", 0.25], ["O", "12i", 0.0043, 0.3495, 0.6294]], "relaxed_in": "r²SCAN+U (U = 2.3 eV on Co and 1.4 eV on Ti)", "starting_structure": "a calculated one from the Alexandria database"}, "ground_state": {"method": "r²SCAN+U", "program": "our DFT code", "energy_above_hull_meV_per_atom": 95, "magnetic_order": "ferrimagnetic"}, "notes_on_the_results": {"notes": ["The remaining notes are on the crystal's structure and ground state.", "The Co and Ru ions lie on a symmetry axis and, by a rough count from the net moment, may have their d level partly filled, and no run started from a Jahn–Teller distortion that alternates from ion to ion. So r²SCAN+U could have missed a gap that needs such a distortion, or an order of the orbitals or charges.", "The crystal comes out as a metal with its U, which suits insulators: a U favours moments, and an order of charges or orbitals that would open a gap can be missed.", "The ground state leaves out spin–orbit coupling, which is strong on Ru, and can change or remove the moments, and with them the order and any gap."]}, "run_times": {"this_property": ["Our DFT code, r²SCAN+U single point with Bader charges (18 atoms, 600 k-points, spin-polarised): 54 s on 16 vCPUs (Intel Xeon)."]}}